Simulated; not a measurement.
{"material": "amorphous Si₁O₁.₇₁N₀.₁₉ on SiGe₃", "family": "amorphous insulators on silicon, germanium and other cubic channels", "design": {"channel": "SiGe3", "host": "Si", "guest": null, "share": 0.1, "nitrogen": 0.1}, "what": "one periodic stack of amorphous Si₁O₁.₇₁N₀.₁₉ and SiGe₃(001), with two interfaces", "formula": "Ge64N10O97Si72", "method": "A stack is periodic, with two abrupt interfaces on SiGe₃(001), and has no native oxide, interlayer, hydrogen or fixed charge. The insulator has just enough extra anions to take the electrons of the faces' cut bonds. The channel is an unstrained, ordered cell of eight atoms, and not a random alloy. The insulator was melted and quenched between the faces by the learned potential PET-MAD, with every mass set to 25 u, under restraints that keep the channel whole, its back bonds free of anions, the anions apart and the film unpolarised. Then r²SCAN relaxed it for up to about eight steps at one k-point, with the channel's inner planes held, and lined up the two sides by the potentials at their atoms. The insulator's edges are medians over 6 cells of the glass alone, which PET-MAD quenched and r²SCAN relaxed. They are from PBE0 with 1/ε∞ of exact exchange, in one snapshot of PET-MAD's zero-point and 300 K vibrations. The channel's edges are HSE06's at r²SCAN's lattice, with the valence edge raised as spin–orbit coupling raises r²SCAN's. The code is our DFT code, but for the channel's lattice and spin–orbit shift and the glass's ε∞, which are VASP's.", "check_against_measurements": {"summary": "This method failed its check, against internal photoemission from one group on 12 channels and photoemission from seven groups on silicon. Between channels, a change in the insulator's conduction edge over the channel's valence edge was 0.68 eV off (root mean square), where 0.5 was allowed and predicting no change gives 0.70. A change of insulator was 0.69 eV off for electrons, against 0.64, and 0.87 for holes, against 0.92. Without silica, both were about twice as far off as predicting no change. Against internal photoemission, the conduction edges of insulators other than silica lay 0.5 eV too low on silicon, on average, and 0.5 eV too high on germanium. Barriers for holes were 0.7 eV too high on average, and Al₂O₃'s and HfO₂'s on silicon 0.9 to 2.3 eV too high. Nine of the alloy channels weren't compared, SiGe among them. The channel's gap, which the barrier for electrons subtracts, is unchecked, as are the density, the permittivity and the bonds.", "properties": {}}, "caveats": ["The potential feels no long-range field, and it sets where the ions near the interface end up, and so the interface's dipole. Melting eight pairs again in r²SCAN moved their mean barriers by up to 0.7 eV, and the standard errors leave that out.", "A stack has a gap if r²SCAN gives it over 0.3 eV at its one k-point. The others are averaged in, and the mean is unsound if they are the majority.", "By our own rule, a cell is partly crystallised if its cations' strongest Bragg peak is over half a perfect crystal's. Glassy ones have 0.15 to 0.4 of it, and some lie between.", "The hybrid's gaps of these glasses can miss those of real films by about 2 eV either way. Silica's is 9.9 eV against a measured 8.9 (Afanas'ev and Stesmans, 2000)."], "this_stack": {"electron_barrier_ev": 4.008, "hole_barrier_ev": 3.721, "r2scan_gap_at_one_k_point_ev": 0.911}, "mean_of_all_stacks": {"electron_barrier_ev": null, "hole_barrier_ev": null, "percent_with_a_gap": 30.0}, "partly_crystallised": false, "strongest_bragg_peak_of_the_cations": 0.27, "mean_atom_of_the_channel_faces": {"bonds_to_insulator_anions": 2.0, "bonds_to_insulator_cations": 0.062, "bonds_along_the_face": 0.0, "share_with_under_four_bonds": 0.0}, "largest_force_left_ev_angstrom": 0.096, "quench_ps": 13.8, "structure_from_learned_potential": {"lattice_angstrom": [[11.229, 0.0, 0.0], [0.0, 11.229, 0.0], [0.0, 0.0, 32.259]], "sites_fractional": [["Ge", 0.0465, 0.0452, 0.4307], ["Ge", 0.2672, 0.2561, 0.4281], ["Ge", 0.0266, 0.5154, 0.4262], ["Ge", 0.2362, 0.7295, 0.4454], ["Ge", 0.5272, 0.0204, 0.4322], ["Ge", 0.7409, 0.2364, 0.4402], ["Ge", 0.4781, 0.4649, 0.4369], ["Ge", 0.7684, 0.7404, 0.4315], ["Ge", 0.3863, 0.1231, 0.3873], ["Ge", 0.3732, 0.6199, 0.3963], ["Ge", 0.8786, 0.1292, 0.3929], ["Ge", 0.8866, 0.6255, 0.3847], ["Si", 0.139, 0.3774, 0.3863], ["Si", 0.1455, 0.8807, 0.3956], ["Si", 0.6344, 0.3778, 0.3943], ["Si", 0.6312, 0.8686, 0.3924], ["Si", 0.2553, 0.9999, 0.3485], ["Si", 0.2553, 0.5057, 0.3473], ["Si", 0.7518, 0.9977, 0.3502], ["Si", 0.7497, 0.5004, 0.3487], ["Ge", 0.002, 0.2547, 0.3481], ["Ge", 0.0141, 0.7629, 0.3487], ["Ge", 0.5109, 0.257, 0.3482], ["Ge", 0.4986, 0.7498, 0.3509], ["Ge", 0.1264, 0.1236, 0.3046], ["Ge", 0.3736, 0.3764, 0.3046], ["Ge", 0.1264, 0.6236, 0.3046], ["Ge", 0.3736, 0.8764, 0.3046], ["Ge", 0.6264, 0.1236, 0.3046], ["Ge", 0.8736, 0.3764, 0.3046], ["Ge", 0.6264, 0.6236, 0.3046], ["Ge", 0.8736, 0.8764, 0.3046], ["Ge", 0.0014, 0.9986, 0.2601], ["Ge", 0.2486, 0.2514, 0.2601], ["Ge", 0.0014, 0.4986, 0.2601], ["Ge", 0.2486, 0.7514, 0.2601], ["Ge", 0.5014, 0.9986, 0.2601], ["Ge", 0.7486, 0.2514, 0.2601], ["Ge", 0.5014, 0.4986, 0.2601], ["Ge", 0.7486, 0.7514, 0.2601], ["Ge", 0.3736, 0.1236, 0.2166], ["Ge", 0.3736, 0.6236, 0.2166], ["Ge", 0.8736, 0.1236, 0.2166], ["Ge", 0.8736, 0.6236, 0.2166], ["Si", 0.1264, 0.3764, 0.2166], ["Si", 0.1264, 0.8764, 0.2166], ["Si", 0.6264, 0.3764, 0.2166], ["Si", 0.6264, 0.8764, 0.2166], ["Si", 0.2486, 0.9986, 0.174], ["Si", 0.2486, 0.4986, 0.174], ["Si", 0.7486, 0.9986, 0.174], ["Si", 0.7486, 0.4986, 0.174], ["Ge", 0.0014, 0.2514, 0.174], ["Ge", 0.0014, 0.7514, 0.174], ["Ge", 0.5014, 0.2514, 0.174], ["Ge", 0.5014, 0.7514, 0.174], ["Ge", 0.1264, 0.1236, 0.1305], ["Ge", 0.3736, 0.3764, 0.1305], ["Ge", 0.1264, 0.6236, 0.1305], ["Ge", 0.3736, 0.8764, 0.1305], ["Ge", 0.6264, 0.1236, 0.1305], ["Ge", 0.8736, 0.3764, 0.1305], ["Ge", 0.6264, 0.6236, 0.1305], ["Ge", 0.8736, 0.8764, 0.1305], ["Ge", 0.0051, 0.0039, 0.0847], ["Ge", 0.2456, 0.2495, 0.0864], ["Ge", 0.0047, 0.501, 0.0869], ["Ge", 0.2448, 0.7494, 0.0858], ["Ge", 0.5029, 0.9977, 0.0859], ["Ge", 0.7487, 0.2536, 0.0852], ["Ge", 0.5033, 0.4948, 0.0849], ["Ge", 0.7431, 0.7558, 0.0868], ["Ge", 0.3658, 0.115, 0.0449], ["Ge", 0.3611, 0.6102, 0.0442], ["Ge", 0.886, 0.1413, 0.0417], ["Ge", 0.8701, 0.6254, 0.0477], ["Si", 0.1345, 0.3841, 0.0437], ["Si", 0.1306, 0.88, 0.0412], ["Si", 0.6284, 0.3733, 0.0394], ["Si", 0.6277, 0.8808, 0.0404], ["Si", 0.2791, 0.9705, 0.9991], ["Si", 0.2773, 0.4609, 0.9965], ["Si", 0.7743, 0.0014, 0.0044], ["Si", 0.7684, 0.4948, 0.0032], ["Ge", 0.9907, 0.3035, 0.9962], ["Ge", 0.9702, 0.7771, 0.0069], ["Ge", 0.4792, 0.2483, 0.0019], ["Ge", 0.4748, 0.754, 0.0066], ["N", 0.9234, 0.0308, 0.7556], ["O", 0.4697, 0.4348, 0.6857], ["O", 0.4878, 0.8772, 0.5524], ["O", 0.0458, 0.106, 0.6825], ["Si", 0.993, 0.9936, 0.7089], ["Si", 0.4028, 0.8528, 0.7872], ["Si", 0.2449, 0.0323, 0.9044], ["O", 0.4899, 0.1982, 0.7102], ["Si", 0.7697, 0.0605, 0.7519], ["O", 0.032, 0.3728, 0.5474], ["O", 0.98, 0.606, 0.5329], ["O", 0.1339, 0.9376, 0.8096], ["O", 0.9498, 0.0447, 0.8371], ["O", 0.6446, 0.377, 0.8456], ["O", 0.2497, 0.8443, 0.6723], ["O", 0.3717, 0.3553, 0.4545], ["O", 0.6191, 0.6973, 0.9024], ["O", 0.7301, 0.7721, 0.7223], ["O", 0.4112, 0.3864, 0.8366], ["O", 0.6672, 0.2023, 0.5643], ["O", 0.8745, 0.9017, 0.9945], ["N", 0.2649, 0.7329, 0.5036], ["Si", 0.3046, 0.9724, 0.6595], ["Si", 0.9113, 0.8085, 0.918], ["O", 0.966, 0.706, 0.6057], ["O", 0.1345, 0.4561, 0.7251], ["Si", 0.5551, 0.8055, 0.65], ["O", 0.9347, 0.8241, 0.8037], ["O", 0.3487, 0.5004, 0.7512], ["Si", 0.9546, 0.5792, 0.6299], ["O", 0.813, 0.8556, 0.4667], ["N", 0.6902, 0.8486, 0.643], ["Si", 0.2718, 0.3358, 0.8396], ["O", 0.5684, 0.5943, 0.7385], ["O", 0.2066, 0.494, 0.9541], ["O", 0.7752, 0.8559, 0.9205], ["O", 0.4754, 0.7354, 0.6149], ["O", 0.8178, 0.5363, 0.62], ["O", 0.476, 0.1011, 0.5545], ["Si", 0.6439, 0.8367, 0.9005], ["O", 0.4084, 0.5615, 0.5459], ["Si", 0.1193, 0.5775, 0.6996], ["O", 0.9857, 0.5926, 0.6791], ["Si", 0.234, 0.4062, 0.7588], ["O", 0.4692, 0.985, 0.4814], ["O", 0.4836, 0.6552, 0.9632], ["O", 0.9868, 0.4456, 0.4732], ["O", 0.8993, 0.1878, 0.5582], ["O", 0.6767, 0.9758, 0.5231], ["O", 0.5285, 0.1935, 0.8237], ["O", 0.6637, 0.3274, 0.6842], ["Si", 0.594, 0.7352, 0.7344], ["O", 0.7045, 0.5878, 0.9716], ["O", 0.0632, 0.3071, 0.9467], ["Si", 0.2067, 0.5339, 0.6165], ["O", 0.7345, 0.0825, 0.9649], ["O", 0.3759, 0.3602, 0.9848], ["O", 0.2194, 0.5866, 0.6626], ["Si", 0.4437, 0.458, 0.5794], ["N", 0.5466, 0.8084, 0.7778], ["O", 0.4965, 0.1463, 0.9583], ["N", 0.1828, 0.3961, 0.806], ["O", 0.2281, 0.3469, 0.8886], ["O", 0.5122, 0.2482, 0.6257], ["O", 0.1248, 0.1034, 0.8911], ["Si", 0.6454, 0.6152, 0.5001], ["Si", 0.6094, 0.2681, 0.7277], ["O", 0.1176, 0.7293, 0.8444], ["O", 0.2408, 0.9039, 0.8829], ["Si", 0.0315, 0.2407, 0.5662], ["O", 0.2741, 0.8483, 0.5791], ["O", 0.2515, 0.2404, 0.6682], ["O", 0.148, 0.6933, 0.7284], ["Si", 0.5312, 0.992, 0.5269], ["Si", 0.5207, 0.0588, 0.9204], ["O", 0.3714, 0.8647, 0.9889], ["N", 0.5788, 0.4668, 0.6097], ["O", 0.5381, 0.5335, 0.482], ["Si", 0.2051, 0.8217, 0.7194], ["O", 0.6291, 0.7595, 0.5031], ["O", 0.3288, 0.0516, 0.7005], ["Si", 0.9897, 0.961, 0.7985], ["Si", 0.7822, 0.2593, 0.5424], ["O", 0.5441, 0.9161, 0.9265], ["O", 0.6436, 0.8753, 0.853], ["O", 0.0128, 0.0172, 0.4844], ["O", 0.1033, 0.6439, 0.4438], ["O", 0.573, 0.4713, 0.9174], ["O", 0.9081, 0.9037, 0.6823], ["O", 0.0662, 0.8257, 0.5435], ["Si", 0.1432, 0.1594, 0.6491], ["O", 0.7076, 0.0013, 0.7922], ["O", 0.7155, 0.2914, 0.9221], ["Si", 0.9616, 0.7341, 0.5565], ["Si", 0.3436, 0.1975, 0.706], ["O", 0.1282, 0.1619, 0.5412], ["N", 0.8024, 0.4943, 0.8924], ["O", 0.8728, 0.4081, 0.9861], ["Si", 0.2739, 0.604, 0.5331], ["Si", 0.7165, 0.4959, 0.586], ["O", 0.7779, 0.268, 0.4922], ["O", 0.7186, 0.1956, 0.749], ["Si", 0.0458, 0.485, 0.5171], ["O", 0.3941, 0.0758, 0.8897], ["O", 0.0471, 0.4986, 0.8951], ["Si", 0.4821, 0.4786, 0.7351], ["N", 0.5542, 0.3682, 0.7638], ["Si", 0.204, 0.8412, 0.8394], ["O", 0.8361, 0.798, 0.5448], ["Si", 0.9236, 0.5394, 0.8741], ["Si", 0.2061, 0.8452, 0.5344], ["Si", 0.135, 0.4097, 0.9201], ["O", 0.7464, 0.6088, 0.4633], ["O", 0.4641, 0.3346, 0.5535], ["O", 0.7207, 0.0008, 0.7098], ["O", 0.3187, 0.8503, 0.7477], ["O", 0.625, 0.1339, 0.4487], ["Si", 0.5992, 0.9224, 0.8086], ["O", 0.2486, 0.0312, 0.9541], ["O", 0.6823, 0.5818, 0.5472], ["Si", 0.7423, 0.8505, 0.5115], ["O", 0.9476, 0.5771, 0.8246], ["Si", 0.137, 0.0794, 0.5011], ["O", 0.3216, 0.4462, 0.6079], ["O", 0.1032, 0.9195, 0.7281], ["O", 0.8836, 0.134, 0.9055], ["O", 0.6375, 0.097, 0.8936], ["Si", 0.7636, 0.8769, 0.6866], ["N", 0.4534, 0.9829, 0.8105], ["O", 0.291, 0.2741, 0.7437], ["O", 0.2281, 0.9712, 0.5116], ["Si", 0.687, 0.4089, 0.8925], ["O", 0.1908, 0.5029, 0.5115], ["O", 0.9756, 0.733, 0.954], ["N", 0.1659, 0.1515, 0.4549], ["O", 0.2131, 0.0438, 0.6297], ["Si", 0.5345, 0.3389, 0.8166], ["O", 0.4278, 0.9393, 0.6328], ["O", 0.2935, 0.1848, 0.8319], ["Si", 0.5947, 0.5995, 0.9381], ["Si", 0.5287, 0.2212, 0.5757], ["O", 0.0659, 0.4921, 0.6148], ["O", 0.9914, 0.9223, 0.9054], ["Si", 0.4156, 0.112, 0.8337], ["O", 0.7857, 0.3906, 0.562], ["O", 0.071, 0.2325, 0.6143], ["Si", 0.5585, 0.3693, 0.6519], ["Si", 0.4108, 0.8469, 0.5918], ["O", 0.3258, 0.7847, 0.8222], ["O", 0.9159, 0.711, 0.8792], ["Si", 0.748, 0.1538, 0.9208], ["Si", 0.9803, 0.7149, 0.8317], ["O", 0.507, 0.7755, 0.6956], ["Si", 0.988, 0.0548, 0.885], ["O", 0.2135, 0.6292, 0.5784]]}, "structure_after_r2scan": {"lattice_angstrom": [[11.229, 0.0, 0.0], [0.0, 11.229, 0.0], [0.0, 0.0, 32.259]], "sites_fractional": [["Ge", 0.0403, 0.0429, 0.4299], ["Ge", 0.2626, 0.251, 0.4278], ["Ge", 0.0225, 0.5109, 0.4248], ["Ge", 0.228, 0.7229, 0.4435], ["Ge", 0.5254, 0.0157, 0.4318], ["Ge", 0.7331, 0.2345, 0.4389], ["Ge", 0.4703, 0.46, 0.4344], ["Ge", 0.7627, 0.7347, 0.4304], ["Ge", 0.3838, 0.1192, 0.3876], ["Ge", 0.3672, 0.6163, 0.3954], ["Ge", 0.8746, 0.1288, 0.3929], ["Ge", 0.8832, 0.622, 0.3842], ["Si", 0.1371, 0.3741, 0.3863], ["Si", 0.141, 0.8798, 0.3958], ["Si", 0.6296, 0.3751, 0.3938], ["Si", 0.6281, 0.8648, 0.3922], ["Si", 0.253, 0.9972, 0.348], ["Si", 0.2516, 0.5022, 0.3464], ["Si", 0.7498, 0.9957, 0.3498], ["Si", 0.7465, 0.498, 0.3479], ["Ge", 0.9999, 0.2529, 0.3477], ["Ge", 0.0124, 0.7604, 0.3484], ["Ge", 0.5078, 0.2537, 0.3478], ["Ge", 0.4958, 0.7471, 0.3501], ["Ge", 0.1264, 0.1236, 0.3046], ["Ge", 0.3736, 0.3764, 0.3046], ["Ge", 0.1264, 0.6236, 0.3046], ["Ge", 0.3736, 0.8764, 0.3046], ["Ge", 0.6264, 0.1236, 0.3046], ["Ge", 0.8736, 0.3764, 0.3046], ["Ge", 0.6264, 0.6236, 0.3046], ["Ge", 0.8736, 0.8764, 0.3046], ["Ge", 0.0014, 0.9986, 0.2601], ["Ge", 0.2486, 0.2514, 0.2601], ["Ge", 0.0014, 0.4986, 0.2601], ["Ge", 0.2486, 0.7514, 0.2601], ["Ge", 0.5014, 0.9986, 0.2601], ["Ge", 0.7486, 0.2514, 0.2601], ["Ge", 0.5014, 0.4986, 0.2601], ["Ge", 0.7486, 0.7514, 0.2601], ["Ge", 0.3736, 0.1236, 0.2166], ["Ge", 0.3736, 0.6236, 0.2166], ["Ge", 0.8736, 0.1236, 0.2166], ["Ge", 0.8736, 0.6236, 0.2166], ["Si", 0.1264, 0.3764, 0.2166], ["Si", 0.1264, 0.8764, 0.2166], ["Si", 0.6264, 0.3764, 0.2166], ["Si", 0.6264, 0.8764, 0.2166], ["Si", 0.2486, 0.9986, 0.174], ["Si", 0.2486, 0.4986, 0.174], ["Si", 0.7486, 0.9986, 0.174], ["Si", 0.7486, 0.4986, 0.174], ["Ge", 0.0014, 0.2514, 0.174], ["Ge", 0.0014, 0.7514, 0.174], ["Ge", 0.5014, 0.2514, 0.174], ["Ge", 0.5014, 0.7514, 0.174], ["Ge", 0.1264, 0.1236, 0.1305], ["Ge", 0.3736, 0.3764, 0.1305], ["Ge", 0.1264, 0.6236, 0.1305], ["Ge", 0.3736, 0.8764, 0.1305], ["Ge", 0.6264, 0.1236, 0.1305], ["Ge", 0.8736, 0.3764, 0.1305], ["Ge", 0.6264, 0.6236, 0.1305], ["Ge", 0.8736, 0.8764, 0.1305], ["Ge", 0.0019, 0.0057, 0.0847], ["Ge", 0.2438, 0.2503, 0.0865], ["Ge", 0.0013, 0.5039, 0.0868], ["Ge", 0.2425, 0.7502, 0.0857], ["Ge", 0.4997, 0.9992, 0.0859], ["Ge", 0.7469, 0.2556, 0.0852], ["Ge", 0.4991, 0.4966, 0.0847], ["Ge", 0.7415, 0.7572, 0.0867], ["Ge", 0.361, 0.1146, 0.044], ["Ge", 0.3567, 0.6108, 0.0429], ["Ge", 0.8814, 0.1414, 0.0413], ["Ge", 0.8649, 0.6256, 0.0463], ["Si", 0.1291, 0.3837, 0.0438], ["Si", 0.1245, 0.8793, 0.0407], ["Si", 0.6239, 0.3743, 0.039], ["Si", 0.6245, 0.8823, 0.0402], ["Si", 0.273, 0.9689, 0.9985], ["Si", 0.2695, 0.4603, 0.9961], ["Si", 0.7693, 0.0021, 0.004], ["Si", 0.7633, 0.4933, 0.0018], ["Ge", 0.9856, 0.3029, 0.9964], ["Ge", 0.9634, 0.7784, 0.0055], ["Ge", 0.4738, 0.2481, 0.0012], ["Ge", 0.4721, 0.7555, 0.0067], ["N", 0.9046, 0.0222, 0.7535], ["O", 0.4548, 0.4251, 0.6835], ["O", 0.4763, 0.8649, 0.5511], ["O", 0.0305, 0.0918, 0.6806], ["Si", 0.9736, 0.9813, 0.707], ["Si", 0.3824, 0.8448, 0.7858], ["Si", 0.2305, 0.0311, 0.9034], ["O", 0.4727, 0.1892, 0.7084], ["Si", 0.7513, 0.0519, 0.7499], ["O", 0.0307, 0.3618, 0.545], ["O", 0.9709, 0.5939, 0.5317], ["O", 0.116, 0.9341, 0.8075], ["O", 0.9355, 0.0466, 0.8352], ["O", 0.6247, 0.367, 0.8449], ["O", 0.2312, 0.8342, 0.6704], ["O", 0.3669, 0.3505, 0.4536], ["O", 0.6079, 0.6947, 0.9008], ["O", 0.709, 0.7655, 0.7209], ["O", 0.3933, 0.3796, 0.8339], ["O", 0.6558, 0.1987, 0.5601], ["O", 0.8707, 0.9051, 0.9926], ["N", 0.2585, 0.7244, 0.5017], ["Si", 0.288, 0.961, 0.6575], ["Si", 0.8941, 0.8068, 0.9169], ["O", 0.961, 0.6982, 0.604], ["O", 0.1183, 0.4425, 0.722], ["Si", 0.5317, 0.8011, 0.6488], ["O", 0.9146, 0.8228, 0.8043], ["O", 0.3304, 0.4879, 0.7488], ["Si", 0.9423, 0.5719, 0.628], ["O", 0.8073, 0.8468, 0.4668], ["N", 0.6673, 0.8419, 0.6415], ["Si", 0.2538, 0.33, 0.8374], ["O", 0.5478, 0.5866, 0.7369], ["O", 0.1998, 0.4911, 0.9532], ["O", 0.7585, 0.8556, 0.9205], ["O", 0.4578, 0.7231, 0.6138], ["O", 0.8032, 0.5364, 0.6186], ["O", 0.4683, 0.088, 0.5546], ["Si", 0.6282, 0.8352, 0.8993], ["O", 0.398, 0.5515, 0.5444], ["Si", 0.1063, 0.5656, 0.6972], ["O", 0.9727, 0.5836, 0.6772], ["Si", 0.2159, 0.3938, 0.7565], ["O", 0.4652, 0.9772, 0.4806], ["O", 0.4818, 0.6544, 0.964], ["O", 0.9787, 0.4381, 0.471], ["O", 0.8893, 0.1812, 0.5537], ["O", 0.6693, 0.9642, 0.524], ["O", 0.5098, 0.1856, 0.8213], ["O", 0.6481, 0.3175, 0.6826], ["Si", 0.5734, 0.7274, 0.7329], ["O", 0.7023, 0.583, 0.9685], ["O", 0.0561, 0.3053, 0.9466], ["Si", 0.1925, 0.5223, 0.6139], ["O", 0.7235, 0.0821, 0.9649], ["O", 0.37, 0.361, 0.9853], ["O", 0.2057, 0.5748, 0.66], ["Si", 0.4306, 0.4466, 0.5775], ["N", 0.5261, 0.7998, 0.7767], ["O", 0.4819, 0.1451, 0.9571], ["N", 0.1633, 0.3861, 0.8036], ["O", 0.2136, 0.3449, 0.8867], ["O", 0.5018, 0.2379, 0.6237], ["O", 0.1087, 0.1012, 0.8916], ["Si", 0.635, 0.6069, 0.4977], ["Si", 0.5925, 0.2591, 0.726], ["O", 0.0962, 0.7316, 0.8465], ["O", 0.2268, 0.9049, 0.8806], ["Si", 0.0214, 0.2305, 0.5642], ["O", 0.26, 0.8383, 0.5768], ["O", 0.2346, 0.229, 0.6663], ["O", 0.1369, 0.6795, 0.7265], ["Si", 0.5238, 0.9803, 0.5265], ["Si", 0.5066, 0.0573, 0.9192], ["O", 0.3664, 0.8643, 0.9887], ["N", 0.566, 0.4566, 0.6078], ["O", 0.5239, 0.5317, 0.4797], ["Si", 0.1871, 0.8105, 0.7176], ["O", 0.6212, 0.7509, 0.5018], ["O", 0.3135, 0.0405, 0.6983], ["Si", 0.9718, 0.9585, 0.7971], ["Si", 0.7727, 0.2572, 0.5402], ["O", 0.5288, 0.9145, 0.9254], ["O", 0.6255, 0.8729, 0.8517], ["O", 0.0038, 0.0142, 0.4832], ["O", 0.0915, 0.6437, 0.4427], ["O", 0.5613, 0.47, 0.9161], ["O", 0.8867, 0.8939, 0.6805], ["O", 0.0557, 0.815, 0.5398], ["Si", 0.1264, 0.1474, 0.6473], ["O", 0.6885, 0.9912, 0.7898], ["O", 0.6971, 0.2879, 0.9224], ["Si", 0.9538, 0.723, 0.5547], ["Si", 0.3265, 0.1863, 0.704], ["O", 0.1205, 0.148, 0.5419], ["N", 0.7903, 0.4822, 0.8893], ["O", 0.8669, 0.4051, 0.9854], ["Si", 0.2646, 0.5944, 0.5307], ["Si", 0.7044, 0.4886, 0.5848], ["O", 0.7669, 0.2773, 0.4904], ["O", 0.7002, 0.187, 0.7479], ["Si", 0.0382, 0.475, 0.5149], ["O", 0.38, 0.074, 0.8885], ["O", 0.0344, 0.4987, 0.8957], ["Si", 0.4643, 0.4692, 0.7329], ["N", 0.5373, 0.3599, 0.7618], ["Si", 0.1852, 0.8394, 0.8381], ["O", 0.8262, 0.7841, 0.5443], ["Si", 0.9111, 0.5327, 0.8727], ["Si", 0.1956, 0.8358, 0.5314], ["Si", 0.1248, 0.4083, 0.9192], ["O", 0.7355, 0.6009, 0.4607], ["O", 0.45, 0.3231, 0.5516], ["O", 0.7013, 0.9942, 0.7077], ["O", 0.2985, 0.8449, 0.7462], ["O", 0.6209, 0.1295, 0.4496], ["Si", 0.5794, 0.9147, 0.8068], ["O", 0.2383, 0.0265, 0.9532], ["O", 0.6697, 0.5667, 0.5442], ["Si", 0.7349, 0.8402, 0.511], ["O", 0.9349, 0.5752, 0.8239], ["Si", 0.1292, 0.0728, 0.5001], ["O", 0.3074, 0.4341, 0.6054], ["O", 0.0811, 0.9035, 0.7263], ["O", 0.8692, 0.1325, 0.9047], ["O", 0.6245, 0.0938, 0.8929], ["Si", 0.742, 0.8692, 0.6847], ["N", 0.4332, 0.9749, 0.8093], ["O", 0.2729, 0.2608, 0.7421], ["O", 0.2186, 0.9617, 0.5089], ["Si", 0.6714, 0.4023, 0.8909], ["O", 0.1824, 0.4953, 0.5079], ["O", 0.9609, 0.7324, 0.9526], ["N", 0.1582, 0.149, 0.4549], ["O", 0.1984, 0.0333, 0.6275], ["Si", 0.5169, 0.331, 0.8145], ["O", 0.4133, 0.9248, 0.6317], ["O", 0.2747, 0.1778, 0.8312], ["Si", 0.588, 0.5971, 0.9368], ["Si", 0.5185, 0.2118, 0.5736], ["O", 0.0511, 0.4818, 0.6126], ["O", 0.9737, 0.9189, 0.9021], ["Si", 0.3969, 0.1053, 0.832], ["O", 0.7814, 0.3825, 0.5641], ["O", 0.0528, 0.2213, 0.613], ["Si", 0.5445, 0.3597, 0.65], ["Si", 0.3961, 0.8335, 0.5895], ["O", 0.3035, 0.7773, 0.8204], ["O", 0.8933, 0.7066, 0.8789], ["Si", 0.7339, 0.1514, 0.9203], ["Si", 0.9608, 0.7139, 0.8322], ["O", 0.4853, 0.7686, 0.6946], ["Si", 0.9724, 0.0536, 0.8833], ["O", 0.201, 0.6174, 0.5757]]}, "definitions": "The barrier for holes is the channel's valence edge less the insulator's, and that for electrons is the insulator's conduction edge less the channel's. By our own rule, the glass's valence edge passes over one filled level for every 20 anions, which in oxides usually puts it 0.2 to 0.7 eV under the highest, and with nitrogen can put it further. Its conduction edge passes over up to as many empty levels that are spread over fewer than ten atoms.", "notes_on_the_results": {"why_null": "Most of this design's stacks have no gap, so charge can cross their interfaces and pin the line-up. The mean barriers are left null, as are those of each stack with no gap."}, "run_times": ["r²SCAN and HSE06 on the channel's crystal in our DFT code (8 atoms): 227 s on 16 vCPUs (AMD EPYC).", "melt, quench and vibrations of the glass with PET-MAD, 6 runs (119 atoms): 1,652 to 2,579 s each on 4 vCPUs (AMD EPYC).", "r²SCAN relaxation of the glass in our DFT code, 6 runs (119 atoms): 101 to 241 s each on 16 vCPUs (AMD EPYC, Intel Xeon).", "levels of the glass in our DFT code, once with HSE06 and twice with dielectric-dependent PBE0, 6 runs (119 atoms): 208 to 285 s each on 16 vCPUs (AMD EPYC).", "melt and quench of the insulator on the channel with PET-MAD, 10 runs (243 atoms): 519 to 1,297 s each on 16 vCPUs (AMD EPYC, Intel Xeon).", "r²SCAN relaxation of the stack in our DFT code, 10 runs (243 atoms): 213 to 541 s each on 16 vCPUs (AMD EPYC, Intel Xeon)."]}